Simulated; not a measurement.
{"formula": "CuScHfSe4", "space_group": "Imma", "property": "point defect", "of": {"defect": "F on Se's site", "site": ["Se", "8i", 0.2443, 0.25, 0.0062]}, "method": {"name": "HSE06 supercell at one k-point, with the atoms held where r²SCAN left them after a search in PBEsol, and corrected for its size", "program": "VASP 6.6.1, with our DFT code for the band gap and the permittivities, and pydefect 0.10.1 for the correction", "known_error": "Twenty donors' levels were 0.13 eV from measured ones on average, but the eight deeper than 0.1 eV were 0.3 off and the worst 1.2; those tests had no host whose gap r²SCAN closes."}, "notes": ["A shallow level's depth isn't the hybrid's own, since the model takes its mass and permittivity from the study in r²SCAN.", "The values leave out spin–orbit coupling.", "The remaining notes are on the crystal's structure and ground state.", "r²SCAN puts Cu's and Ag's filled d levels too high, so such a compound's gap is typically 0.6 to 1.1 eV too narrow, and can close."], "caution": "Some of these results are doubtful; see the notes after them.", "structure": {"cell": {"a": 7.692, "b": 7.707, "c": 10.906}, "sites": [["Cu", "4e", 0, 0.25, 0.6198], ["Sc", "4a", 0, 0, 0], ["Hf", "4c", 0.25, 0.25, 0.25], ["Se", "8h", 0, 0.0066, 0.2494], ["Se", "8i", 0.2443, 0.25, 0.0062]], "relaxed_in": "r²SCAN", "starting_structure": "a calculated one from the Alexandria database"}, "values": {"host_band_gap_eV": 0.59, "stable_charges": [1, 0], "further_charges_may_be_stable": true, "transition_levels": [{"charges": "+1/0", "above_valence_band_eV": 0.59, "below_conduction_band_eV": 0.0, "kind": "shallow donor"}]}, "ground_state": {"method": "r²SCAN", "program": "our DFT code", "energy_above_hull_meV_per_atom": 0, "magnetic_order": "none"}, "notes_on_the_results": {"notes": ["Charges from +1 to −1 were calculated, in a supercell of 56 atoms whose images lie 10.9 Å apart. There, at one mean-value k-point, away from Γ, VASP relaxed twelve defect structures with PBEsol, and then, with r²SCAN, the best at each charge that the defect held. A relaxation stops, often at its first step in the second functional, once it is predicted to gain under 4 meV more in the first or 8 meV in the second, and that gain is counted. One that runs out of steps may have up to 50 meV left. The size correction (after Kumagai and Oba) uses a static permittivity of 19 to 32 by axis, from our DFT code's perturbation theory with r²SCAN. That functional gives this crystal next to no gap, so the permittivity is a rough one, from a coarse k-mesh that avoids the points of high symmetry. Of two sites it is on the one that is lowest at a charge of +1, by 0.18 eV in PBEsol. Its other charges were started only there, and on another site its levels may differ.", "VASP then ran HSE06 on two of the defect's structures and on the perfect cell, with the atoms held. Those are the states that were stable in r²SCAN or might become so, and the hybrid hasn't tested any other charge. The valence-band top is the perfect cell's highest level, moved by r²SCAN's step from its k-point to the true top, and the gap of 0.6 eV is HSE06's by our DFT code.", "As the Fermi level rises through the gap, the defect's charge goes from +1 to 0. (+1/0) is shallow: no deeper state of its electron was found, and a hydrogen-like model with a calculated band mass of 0.2 free-electron masses binds it by under 0.01 eV. No negative state was found to be stable in the gap.", "Counting from the valence-band top, the study from r²SCAN's energies, in the same gap, has (+1/0) shallow, under 0.01 eV from the conduction-band bottom by a hydrogen-like model.", "At a charge of +1, it has 1 Hf at 2.22 Å and 2 Sc at 2.30 to 2.40 Å, where Se had 1 Cu at 2.40 Å, 1 Hf at 2.66 Å and 2 Sc at 2.69 Å (of which 1 Cu is now 3.86 Å away), and lies 0.8 Å off the site.", "In HSE06 some of the charge is in a band at a charge of 0, so that state is left out.", "At a charge of −1 the extra electrons spread widely from each of the search's usual starting structures that settled in PBEsol, whose conduction band lies too low. So four distorted starting structures were relaxed again at a k-point where that band lies 0.58 eV higher. None gave a settled structure with those electrons localised in the gap. A DX centre isn't ruled out.", "These further numbers aren't settled. A state at a charge of 0 isn't counted, since some of the charge is in a band. If it is counted, then by HSE06's own states, at +1 and 0, (+1/0) lies 0.44 eV inside the conduction band. The energy of so spread an electron depends on the cell. At its one k-point, the perfect crystal's lowest empty level lies 0.56 eV above the conduction-band bottom, and the electron gains up to 0.10 eV by exchange with itself.", "With so narrow a gap in r²SCAN the bands are far from parabolic, so the band mass is rough, and so is a shallow level's depth. Only the nearest neighbours are listed, so longer bonds may be left out.", "In r²SCAN the crystal's bands meet or nearly do, so its step to the valence-band top is rough."]}, "run_times": {"this_property": ["Our DFT code, r²SCAN single point (14 atoms, 3×3×3 k-mesh): 18 s on 4 vCPUs (Intel Xeon).", "Our DFT code, HSE06 single point, 2 runs (14 atoms, 48 k-points): 1.9 to 3.6 min each on 16 vCPUs (Intel Xeon).", "Our DFT code, HSE06 single point with band energies (14 atoms, 48 k-points, bands at 4 k-points): 4.6 min on 16 vCPUs (Intel Xeon).", "Our DFT code, r²SCAN single point with band energies (14 atoms, 4×4×4 k-mesh, bands at 4 k-points): 27 s on 4 vCPUs (Intel Xeon).", "Our DFT code, r²SCAN DFPT permittivity and Born charges with their ground state (14 atoms, 3×3×3 k-mesh): 7.3 min on 16 vCPUs (Intel Xeon).", "Our DFT code, r²SCAN DFPT Γ-point phonons with their ground state (14 atoms, 3×3×3 k-mesh): 34 min on 16 vCPUs (Intel Xeon).", "pydefect, finite-size charge corrections, 11 runs: 1 to 2 s each on 4 vCPUs, summing to 17 s.", "Its runs, timed or not, include those on the perfect crystal, and the semilocal search for the defect's structures."]}}